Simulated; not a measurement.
{"formula": "Y5Bi3", "space_group": "P6_3/mcm", "property": "electric field gradients and quadrupole couplings", "method": {"name": "r²SCAN+rVV10", "program": "dft", "known_error": "In our tests on 74 crystals, none a known magnet or with a U, 83 quadrupole couplings lay typically 10% from the measured ones, but small ones can be far off, and in four salts with nearly degenerate d orbitals Fe's Mössbauer splittings were mostly 1.6 to 3 times too large."}, "notes": ["The gradients are for atoms at rest. Vzz is the tensor's principal value of largest size. A coupling is the size of eQVzz/h, for the isotope's tabulated quadrupole moment Q (Stone, IAEA, INDC(NDS)-0833, 2021, and for Bi arXiv:2503.19488). A site's number counts its element's sites in the structure's order. The gradients are calculated with harder PAW data than usual, which can change the gradients at elements other than Bi by about a tenth.", "Spin–orbit coupling is left out, which can move the gradients at and beside Bi. In our tests it moved some heavy elements' by next to nothing, and Bi's in Bi₂Se₃ by over half.", "The gradients are those of the magnetic state, whose order, uneven filling of the orbitals or slight distortion can give a site a gradient or an asymmetry that the structure's symmetry forbids. Where it makes a site's atoms differ, the largest is given. An NQR line leaves out the hyperfine field of that order, which would split it."], "caution": "Some of these results are doubtful; see the notes after them.", "structure": {"cell": {"a": 9.131, "c": 6.374}, "sites": [["Y", "4d", "1/3", "2/3", 0], ["Y", "6g", 0.2457, 0, 0.25], ["Bi", "6g", 0.6123, 0, 0.25]], "relaxed_in": "r²SCAN+rVV10", "starting_structure": "a calculated one from the Open Quantum Materials Database"}, "values": {"sites": {"Y1": {"Vzz_1e21_V_per_m2": 2.96, "asymmetry": 0.0}, "Y2": {"Vzz_1e21_V_per_m2": -3.88, "asymmetry": 0.61}, "Bi": {"Vzz_1e21_V_per_m2": 15.3, "asymmetry": 0.31, "Vzz_axis": "along c", "isotope": "209Bi", "quadrupole_coupling_size_MHz": 156, "highest_NQR_line_MHz": 25.8}}}, "ground_state": {"method": "r²SCAN+rVV10", "program": "dft", "energy_above_hull_meV_per_atom": 0, "magnetic_order": "ferromagnetic", "kind_of_order_is_decided_in_this_method": false}, "notes_on_the_results": {"notes": ["By Löwdin's projections, Bi's p orbital along the axis of Vzz holds 1.25 electrons, and the two across it 1.28 each on average. These counts move charge from anions to cations, so they compare only between sites with like neighbours, and to about 0.03 electron. In our tests an imbalance of under 0.2 electron followed the gradient poorly.", "At Y1 and Y2, a coarser mesh of k-points may change the gradient by up to a quarter, or by 0.04 × 10²¹ V/m² where it is small.", "The remaining notes are on the crystal's structure and ground state.", "The magnetic order is undecided, since the lowest states are too close to rank with confidence. DFT often gives a metal weak moments that the real one lacks, so this one's may not be real."]}, "run_times": {"this_property": ["r²SCAN+rVV10 single point with electric field gradients, 2 runs (16 atoms, spin-polarised, 800 eV cutoff): 3.0 min (288 k-points) and 4.5 min (490 k-points) on 16 vCPUs (Intel Xeon).", "r²SCAN+rVV10 single point (16 atoms, 288 k-points, spin-polarised): 81 s on 16 vCPUs (Intel Xeon).", "Together these used 2.4 vCPU-hours."]}}